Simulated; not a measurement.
{"formula": "LiNbO2", "space_group": "P6_3/mmc", "property": "quasiparticle band gap", "method": {"name": "G₀W₀ from r²SCAN, without phonons or spin–orbit coupling, but for the values that name the coupling", "program": "dft", "known_error": "In our tests on 47 oxides of early transition metals, G₀W₀ from r²SCAN was nearly always too wide: by 0.3 eV on average against ten band gaps, and by 1.2 against 37 edges of absorption. With Ti, V or Cr that is probably partly because our basis is incomplete."}, "notes": ["For the gap with spin–orbit coupling, each band edge is moved as the coupling moves it in r²SCAN.", "The DFT code gives the quasiparticle levels, and our own scripts extrapolate them in plane waves and k-points and interpolate them onto a denser mesh of k-points."], "caution": "Some of these results are doubtful; see the notes after them.", "structure": {"cell": {"a": 2.903, "c": 10.436}, "sites": [["Li", "2a", 0, 0, 0], ["Nb", "2c", "1/3", "2/3", 0.25], ["O", "4f", "1/3", "2/3", 0.6232]], "relaxed_in": "r²SCAN", "starting_structure": "a measured one from the Crystallography Open Database"}, "values": {"band_gap_eV": 2.44, "gap_type": "direct, or nearly so", "valence_top_at": "Γ", "conduction_bottom_at": "Γ", "least_direct_gap_eV": 2.44, "numerical_error_eV": 0.06, "quasiparticle_weight_at_valence_top": 0.76, "quasiparticle_weight_at_conduction_bottom": 0.76, "gap_between_the_same_states_in_r²SCAN_eV": 1.84, "gap_between_the_same_states_with_bare_exchange_eV": 7.5, "band_gap_with_spin_orbit_eV": 2.39, "least_direct_gap_with_spin_orbit_eV": 2.39}, "ground_state": {"method": "r²SCAN", "program": "dft", "energy_above_hull_meV_per_atom": 0, "band_gap_eV": 1.84, "magnetic_order": "none"}, "notes_on_the_results": {"notes": ["Other k-points, in another valley or along a flat band, lie so near an edge in energy that whether the gap is direct is too close to tell.", "On 162 k-points, with the screening and the empty bands cut off at 100 eV, G₀W₀'s gap is an unconverged 2.45 eV. Extrapolating the mesh, from 54 and 162 points, changes that by −0.03 eV. Extrapolating the basis, by runs with harder PAW files and cutoffs of up to 400 eV on a coarser mesh, and by a remainder that is fitted to higher cutoffs in small cells, changes it by +0.02 eV. The numerical error is about ±0.06 eV, mostly from the basis."]}, "run_times": {"this_property": ["G₀W₀@r²SCAN quasiparticle energies with their ground state, 6 runs (8 atoms): from 6 s (9 k-points, 201 bands, 100 eV screening cutoff) to 6.3 min (162 k-points, 201 bands, 100 eV screening cutoff) on 4 vCPUs (AMD EPYC), summing to 12 min.", "r²SCAN single point with band energies (8 atoms, 192 k-points, bands at 22 k-points): 2 s on 4 vCPUs (AMD EPYC).", "r²SCAN+SOC single point with band energies (8 atoms, 192 k-points, with a search for the band edges): 6 s on 16 vCPUs (AMD EPYC).", "Together these used 51 vCPU-minutes."]}}